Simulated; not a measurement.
{"formula": "Sr3Zn4Ge4", "space_group": "Immm", "property": "plasma frequency and Fermi velocity", "method": {"name": "r²SCAN", "program": "The DFT code and BoltzTraP2 26.3.1", "known_error": "In our tests on 28 metals, its plasma frequencies missed the measured ones by 13% in the median and were mostly too high, most of all in the magnets Fe and FeSn, at 1.7 and 2.6 times the measured."}, "notes": ["BoltzTraP2 interpolated the bands from 1013 irreducible k-points. The sums over the Fermi surface are at 300 K, without spin–orbit coupling. The plasma frequency is Drude's, unscreened. All electrons are taken to have one mean free path λ, which isn't calculated. Correlations that make electrons heavier are left out."], "values": {"plasma_frequency_eV": 3.0, "rms_fermi_velocity_1e5_m_per_s": 5.58, "resistivity_times_mean_free_path_1e-16_ohm_m2": 32.9, "lowest_plasma_frequency_eV": 1.21, "highest_plasma_frequency_eV": 3.66, "resistivity_times_mean_free_path_along_best_axis_1e-16_ohm_m2": 22.3, "resistivity_times_mean_free_path_along_worst_axis_1e-16_ohm_m2": 181}, "structure": {"cell": {"a": 4.319, "b": 4.499, "c": 25.321}, "sites": [["Sr", "2a", 0, 0, 0], ["Sr", "4j", 0.5, 0, 0.1497], ["Zn", "4i", 0, 0, 0.2506], ["Zn", "4j", 0.5, 0, 0.4042], ["Ge", "4i", 0, 0, 0.4501], ["Ge", "4j", 0.5, 0, 0.306]], "relaxed_in": "r²SCAN", "starting_structure": "a calculated one from the Alexandria database"}, "ground_state": {"method": "r²SCAN", "program": "dft", "energy_above_hull_meV_per_atom": 6, "magnetic_order": "none"}, "notes_on_the_results": {"notes": ["The plasma frequency is 3.66 eV along a, 3.48 along b and 1.21 along c, with a root mean square of 3.00. On their own k-mesh, these sums have 0.25 states per eV and atom at the Fermi level.", "The resistivity times λ is 22.3 × 10⁻¹⁶ Ω m² along a, 24.5 along b and 181 along c, with a harmonic mean of 32.9."]}, "run_times": {"this_property": ["r²SCAN single point with band energies, 7 runs (11 atoms, 200 k-points): from 11 s (bands at 398 k-points) to 39 s (bands at 1,013 k-points) on 16 vCPUs (AMD EPYC), summing to 2.6 min.", "BoltzTraP2, band interpolation and Boltzmann transport, 4 runs (11 atoms, 4 bands): from 4 s (67 irreducible k-points) to 10 s (1,013 irreducible k-points) on 4 vCPUs (AMD EPYC), summing to 24 s.", "Together these used 43 vCPU-minutes."]}}